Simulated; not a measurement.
{"formula": "BaPtIn", "space_group": "C2/m", "property": "orbital make-up of the electronic states", "method": {"name": "r²SCAN, with Löwdin's projections of the states", "program": "our DFT code", "known_error": "In our tests on 61 crystals, our DFT code and VASP agreed within 0.05 eV on a centre and 1 point on a share nine times in ten, but another choice of orbitals often changes a share by 10 to 60% of itself, and typically moves a centre by 0.1 eV, or by 0.3 for an early metal's d and 0.7 for a metal's p."}, "notes": ["Our DFT code projects the states on free atoms' orbitals, made orthogonal by Löwdin's method, and our own script averages over energy, so counts and shares are approximate.", "A shell's centre is the mean energy of the middle 80% of its filled states, over all its element's atoms, and its marks are the means around their 10% and 90% points. Its count includes its share of the bonds, so a formally empty shell has one too.", "Energies are from the Fermi level, and states are counted down to −12 eV, or −17 for Ba 5p, In 5s and In 5p. A shell may have gaps between its marks, so its centre is a mean and needn't be a level. Weight in a distant band can pull a mark far out, and the centre too.", "Densities of states are of both spins, and are converged to about 5%, except beside narrow peaks and in dips. Those at the Fermi level are averaged over about 0.1 eV, so beside a steep edge they take in its tail.", "The rest of the states lies in shells that aren't named, such as most elements' outer s, or in no orbital, as between the atoms. Most metals' empty p shells aren't projected on, so their neighbours' counts and shares take in part of that weight.", "The empty d shell of Ba is projected on for the shares, and not for the counts.", "The d shell of Ba is wide enough to take in part of the neighbours' states, so its weight at the Fermi level can be too high.", "These states are calculated without spin–orbit coupling, which would split Ba 5p, In 5p and Pt 5d."], "caution": "The crystal's structure or ground state is in some doubt; see the notes after the results.", "structure": {"cell": {"a": 12.663, "b": 4.665, "c": 6.014, "beta": 98.89}, "sites": [["Ba", "4i", 0.1232, 0, 0.3245], ["Pt", "4i", 0.2068, 0, 0.8715], ["In", "4i", 0.4016, 0, 0.1718]], "relaxed_in": "r²SCAN", "starting_structure": "a calculated one from the Alexandria database"}, "values": {"filled_shells": {"Ba 5p": {"electrons_per_atom": 6.0, "centre_eV": -13.79, "lower_mark_eV": -14.0, "upper_mark_eV": -13.4}, "Pt 5d": {"electrons_per_atom": 9.2, "centre_eV": -2.91, "lower_mark_eV": -4.2, "upper_mark_eV": -1.8}, "In 5s": {"electrons_per_atom": 1.5, "centre_eV": -5.36, "lower_mark_eV": -7.1, "upper_mark_eV": -1.7}, "In 5p": {"electrons_per_atom": 2.4, "centre_eV": -2.06, "lower_mark_eV": -6.2, "upper_mark_eV": -0.2}}, "states_at_the_fermi_level_per_eV_per_atom": 0.63, "mean_states_per_eV_per_atom_in_ranges_from_the_fermi_level": {"−1.5 to 0 eV": 0.47, "−0.3 to 0 eV": 0.64, "0 to 0.3 eV": 0.46, "0 to 1.5 eV": 0.52}, "shares_at_the_fermi_level_percent": {"In 5p": 47, "Ba 5d": 26, "Pt 5d": 15, "In 5s": 3, "the rest": 10}, "states_at_the_fermi_level_per_eV_per_atom_of_its_element": {"Ba 5d": 0.49, "Pt 5d": 0.28, "In 5s": 0.048, "In 5p": 0.9}}, "ground_state": {"method": "r²SCAN", "program": "our DFT code", "energy_above_hull_meV_per_atom": 18, "magnetic_order": "none"}, "notes_on_the_results": {"notes": ["Within 1.5 eV of the Fermi level the density of states, per eV and atom and averaged over about 0.1 eV, is highest (0.87) at the upper end of that range. Within 1.5 eV of the Fermi level it is lowest (0.25) at −0.75 eV.", "The remaining notes are on the crystal's structure and ground state.", "The crystal lies 18 meV per atom above another structure of this formula, one from Alexandria in space group P2_13."]}, "run_times": {"this_property": ["Our DFT code, r²SCAN single point with density of states, 2 runs (6 atoms, 384 k-points, 2,475-point k-mesh for the density of states): 57 to 62 s each on 16 vCPUs (Intel Xeon).", "Of these, the runs added for the analysis of the shells (methods run: r²SCAN) used 15 vCPU-minutes.", "Of these, the runs added for the analysis of the Fermi level (methods run: r²SCAN) used 17 vCPU-minutes.", "A calculation may also rest on runs that weren't added for it."]}}